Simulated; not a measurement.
{"formula": "CaMnTa2N4", "space_group": "Cmcm", "property": "relaxed structure and formation energy", "method": {"name": "r²SCAN", "program": "dft", "known_error": "On magnetic metals in our tests, it missed measured formation enthalpies by 0.08 eV per atom and volumes by 2% on average. Its competing phases and elements may have used any of our builds. Put on one zero, their energies agreed within 0.13 meV per atom in nine of ten, but about one magnetic run in fifty ended in another state."}, "notes": ["A learned potential took the relaxation's first steps, and DFT finished it. No distortion of lower symmetry was looked for, except any that an order of spins or orbitals brings, so the crystal may be unstable against one.", "The values with spin–orbit coupling rest on a further run, with no atom moved and the spins started along c. All the others leave it out.", "The hull is built from a list of measured and predicted phases of these elements, in the same method. Most of those were relaxed by a learned potential and then loosely by DFT, which in a few left the potential's cell as it was.", "In our tests the cohesive energies of 22 transition metals missed by 0.4 eV per atom on average, and a compound carries its elements' errors in proportion.", "A label such as N1 counts that element's sites, in the structure's order.", "Our list of phases has no other structure of this formula, so none was compared.", "A non-collinear magnetic order, of which none was calculated, may be lower.", "r²SCAN can give a metal moments that are too large, or that the real one lacks, and can choose the wrong order."], "caution": "Some of these results are doubtful; see the notes after them.", "structure": {"cell": {"a": 3.126, "b": 10.697, "c": 10.907}, "sites": [["Ca", "4c", 0, 0.1036, 0.25], ["Mn", "4c", 0, 0.8349, 0.25], ["Ta", "8f", 0, 0.3701, 0.0482], ["N", "4a", 0, 0, 0], ["N", "4c", 0, 0.4399, 0.25], ["N", "8f", 0, 0.2716, 0.609]], "relaxed_in": "r²SCAN", "before_relaxation": {"source": "a calculated one from the Alexandria database", "space_group": "Cmcm", "cell": {"a": 3.091, "b": 10.797, "c": 10.874}, "sites": [["Ca", "4c", 0, 0.1076, 0.25], ["Mn", "4c", 0, 0.841, 0.25], ["Ta", "8f", 0, 0.3685, 0.0499], ["N", "4a", 0, 0, 0], ["N", "4c", 0, 0.4401, 0.25], ["N", "8f", 0, 0.27, 0.6117]]}}, "values": {"formation_energy_eV_per_atom": -1.143, "energy_above_hull_meV_per_atom": 95, "cohesive_energy_eV_per_atom": 6.19, "band_gap_eV": 0.0, "states_at_fermi_level_per_eV_per_atom": 0.05, "unenhanced_sommerfeld_coefficient_mJ_per_K2_per_mol_of_atoms": 0.11, "density_g_per_cm3": 9.34, "volume_Å3_per_atom": 11.4, "magnetic_order": "antiferromagnetic", "kind_of_order_is_decided_in_this_method": true, "net_moment_μB_per_formula_unit": 0.0, "formation_energy_with_spin_orbit_eV_per_atom": -1.138, "band_gap_with_spin_orbit_eV": 0.0, "states_at_fermi_level_with_spin_orbit_per_eV_per_atom": 0.05, "dimensions_of_bonding": 3, "is_polar": false, "nearest_neighbours_Å": {"Mn–N": 1.91, "Ta–N": 2.01, "Ca–N": 2.35}, "neighbours": {"Ca": "8 N (2 at 2.35, 4 at 2.57 and 2 at 2.94 Å) and 3 Mn (1 at 2.87 and 2 at 2.93 Å)", "Mn": "4 N (2 at 1.91 and 2 at 1.93 Å) and 4 Ta at 2.73 Å [MnN₄ tetrahedron]", "Ta": "6 N at 2.01 to 2.32 Å, 2 Mn at 2.73 Å and 5 Ta (1 at 2.97, 2 at 3.13 and 2 at 3.19 Å) [TaN₆ octahedron, uneven bonds, angles 84 to 97°]", "N1": "4 Ta at 2.16 Å and 2 Ca at 2.94 Å", "N2": "2 Mn at 1.93 Å (109° apart), 2 Ta at 2.32 Å and 2 Ca at 2.35 Å", "N3": "1 Mn at 1.91 Å, 3 Ta (1 at 2.01 and 2 at 2.28 Å) and 2 Ca at 2.57 Å"}, "shortest_distances_of_other_pairs_Å": {"Ca–Ca": 3.13, "Mn–Mn": 3.13, "Ca–Ta": 3.6}, "lowest_mixture_of_other_formulas": [{"formula": "CaTa2N4", "space_group": "Cmcm", "share_of_atoms": 0.292, "formation_energy_eV_per_atom": -1.394, "structure_is_from": "OQMD"}, {"formula": "TaN", "space_group": "P-62m", "share_of_atoms": 0.25, "formation_energy_eV_per_atom": -1.359, "structure_is_from": "the Materials Project"}, {"formula": "Ca2TaN3", "space_group": "Cmc2_1", "share_of_atoms": 0.25, "formation_energy_eV_per_atom": -1.48, "structure_is_by_analogy": true}, {"formula": "Mn3N2", "space_group": "I4/mmm", "share_of_atoms": 0.208, "formation_energy_eV_per_atom": -0.585, "structure_is_from": "the Materials Project"}], "energy_above_that_mixture_meV_per_atom": 95}, "notes_on_the_results": {"notes": ["The states at the Fermi level are averaged over about 0.1 eV. Its bands overlap so little that this average may be what gives it most of them, so they and the Sommerfeld coefficient are only rough.", "Through its 8 N, Ca shares faces with 2 Ca, edges with 3 Mn and 10 Ta, and corners with 2 Ca, 2 Mn and 4 Ta. Through its 4 N, Mn shares edges with 3 Ca and 4 Ta, and corners with 2 Ca, 2 Mn (Mn–N–Mn 109°) and 2 Ta. Through its 6 N, Ta shares edges with 5 Ca, 2 Mn and 5 Ta, and corners with 2 Ca, 1 Mn and 3 Ta (Ta–N–Ta 143 to 180°).", "The formation energy is relative to fcc Ca, antiferromagnetic δ-Mn (lower in r²SCAN than its usual form), bcc Ta and N₂ molecules.", "In its magnetic order, a distortion strains the crystal by up to 0.2% and shifts atoms by up to 0.05 Å, which is averaged out in the structure that is given.", "It has no gap, as the valence and conduction bands overlap, by at least 0.08 eV.", "With spin–orbit coupling it has no gap, as the valence and conduction bands overlap by at least 0.06 eV. Without it there is none, as they overlap by at least 0.08 eV. The two overlaps come from different k-points, so a change in them needn't all be the coupling's.", "Its bands, in r²SCAN, touch or overlap only slightly, and that functional can close a real gap."]}, "run_times": {"relaxation_and_ground_state": ["The learned potential PET-OMat, first guess at the structure, which DFT may not use (16 atoms): 9 s on 4 vCPUs (AMD EPYC).", "r²SCAN single point, 2 runs (16 atoms): 15 s (80 k-points, spin-polarised) and 15 s (192 k-points, light settings) on 4 vCPUs (AMD EPYC).", "r²SCAN single point, 22 runs (spin-polarised): from 8 s (16 atoms, 225 k-points, light settings) to 77 s (32 atoms, 288 k-points) on 16 vCPUs (AMD EPYC), summing to 11 min.", "r²SCAN relaxation, 5 runs: from 14 s (16 atoms, 240 k-points, 7 steps) to 55 s (32 atoms, 126 k-points, spin-polarised, 7 steps) on 16 vCPUs (AMD EPYC), summing to 3.0 min.", "r²SCAN single point with band energies, 3 runs (32 atoms, 288 k-points, spin-polarised): from 54 s (bands at 11 k-points) to 2.1 min (bands at 218 k-points) on 16 vCPUs (AMD EPYC), summing to 4.0 min.", "r²SCAN single point with density of states (32 atoms, 48 k-points, 384-point k-mesh for the density of states, spin-polarised): 55 s on 16 vCPUs (AMD EPYC).", "r²SCAN+SOC single point with density of states (32 atoms, 48 k-points, 384-point k-mesh for the density of states): 17 min on 16 vCPUs (AMD EPYC).", "r²SCAN+SOC single point with band energies (32 atoms, 48 k-points, bands at 13 k-points): 69 s on 16 vCPUs (AMD EPYC).", "Together these used 9.9 vCPU-hours."]}}